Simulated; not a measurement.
{"formula": "CaGeO3", "space_group": "P-1", "property": "point defect", "of": {"defect": "Sb on Ge's site", "site": ["Ge", "2i", 0.1505, 0.9091, 0.2162]}, "method": {"name": "DD-RSH-CAM supercell at one k-point, with the atoms held where r²SCAN left them after a search in PBEsol, and corrected for its size", "program": "VASP 6.6.1, with our DFT code for the band gap and the permittivities, and pydefect 0.10.1 for the correction", "known_error": "Seventeen donors' levels were 0.19 eV from measured ones on average, but the six deeper than 0.1 eV were 0.4 off and the worst 1.7."}, "notes": ["Only the nearest neighbours are listed, so longer bonds may be left out.", "In our tests on nine oxides of Zn, Cd or main-group metals, DD-RSH-CAM's gap was always wider than the measured one, by 0.7 eV on average. So this gap may be too wide, and levels may lie nearer one edge or both than is given.", "The remaining notes are on the crystal's structure and ground state.", "A crystal with this formula and space group has been made, but this one began from another, predicted structure, and needn't have the same arrangement of atoms.", "The gap in r²SCAN is typically 20 to 30% too narrow, by our tests."], "caution": "Some of these results are doubtful; see the notes after them.", "structure": {"cell": {"a": 6.835, "b": 6.846, "c": 9.399, "alpha": 84.84, "beta": 70.65, "gamma": 77.32}, "sites": [["Ca", "2i", 0.0652, 0.4325, 0.1678], ["Ca", "2i", 0.2436, 0.2746, 0.4924], ["Ca", "2i", 0.2821, 0.8932, 0.8681], ["Ge", "2i", 0.1505, 0.9091, 0.2162], ["Ge", "2i", 0.2781, 0.7748, 0.4965], ["Ge", "2i", 0.4786, 0.4427, 0.8093], ["O", "2i", 0.0288, 0.2451, 0.7408], ["O", "2i", 0.0905, 0.1015, 0.0964], ["O", "2i", 0.0947, 0.6247, 0.5651], ["O", "2i", 0.1984, 0.9793, 0.3776], ["O", "2i", 0.2246, 0.5455, 0.9171], ["O", "2i", 0.3617, 0.8837, 0.6165], ["O", "2i", 0.3737, 0.3717, 0.2286], ["O", "2i", 0.4096, 0.7788, 0.104], ["O", "2i", 0.4803, 0.358, 0.634]], "relaxed_in": "r²SCAN", "starting_structure": "a calculated one from the Alexandria database"}, "values": {"host_band_gap_eV": 7.27, "stable_charges": [1, -1], "further_charges_may_be_stable": true, "transition_levels": [{"charges": "+1/-1", "above_valence_band_eV": 5.33, "below_conduction_band_eV": 1.94}]}, "ground_state": {"method": "r²SCAN", "program": "our DFT code", "energy_above_hull_meV_per_atom": 21, "magnetic_order": "none"}, "notes_on_the_results": {"notes": ["Charges from +1 to −1 were calculated, in a supercell of 90 atoms whose images lie 10.7 Å apart. There, at one mean-value k-point, away from Γ, VASP relaxed 13 defect structures with PBEsol, and then, with r²SCAN, the best at each charge that the defect held. A relaxation stops, often at its first step in the second functional, once it is predicted to gain under 4 meV more in the first or 8 meV in the second, and that gain is counted. One that runs out of steps may have up to 50 meV left. The size correction (after Kumagai and Oba) uses a static permittivity of 8.3 to 14.5 by axis. Of three sites it is on the one that is lowest at a charge of +1, by 0.21 and 0.24 eV in PBEsol. Its other charges were started only there, and on another site its levels may differ.", "VASP then ran DD-RSH-CAM on three of the defect's structures and on the perfect cell, with the atoms held. Those are the states that were stable in r²SCAN or might become so, and the hybrid hasn't tested any other charge. The valence-band top is the perfect cell's highest level, moved by r²SCAN's step from its k-point to the true top, and the gap of 7.3 eV is DD-RSH-CAM's by our DFT code. DD-RSH-CAM's share of exact exchange falls from 100% at short range to 32% at long range, which is the inverse of the crystal's electronic permittivity, and is half way between at 0.3 Å.", "As the Fermi level rises through the gap, the defect's charge goes from +1 to −1. (+1/−1) lies 5.33 eV above the valence-band top and 1.94 eV below the conduction-band bottom. It takes more than one electron at once, but there the charge 0 lies 0.06 eV higher, so near that a negative U isn't shown.", "Counting from the valence-band top, the study from r²SCAN's energies, in HSE06's gap of 5.2 eV, has (+1/−1) at 3.58 eV. That puts (+1/−1) 1.64 eV below HSE06's conduction-band bottom.", "At a charge of +1, it has 5 O at 1.85 to 2.15 Å, where Ge had 4 O at 1.72 to 1.81 Å, and lies 0.3 Å off the site, and one O atom has moved 0.9 Å towards the defect's site. At a charge of −1, it has 4 O at 1.96 to 2.18 Å, where Ge had 4 O at 1.72 to 1.81 Å, and lies 0.5 Å off the site.", "At a charge of −1, DD-RSH-CAM leaves a force of 1.9 eV/Å, net of any in the perfect cell, on an atom, so that state might gain up to some tenths of an eV by relaxing.", "The remaining notes are on the crystal's structure and ground state.", "The crystal lies 21 meV per atom above another structure of this formula, one from the Materials Project in space group I4_1/a."]}, "run_times": {"this_property": ["Our DFT code, r²SCAN DFPT permittivity and Born charges with their ground state (30 atoms, 24 k-points, further k-points of its own for the field's response): 69 s on 16 vCPUs (Intel Xeon).", "Our DFT code, RPA@r²SCAN dielectric matrix at one q-point with its ground state (30 atoms, 2 k-points, 1,689 empty bands, 150 eV screening cutoff): 90 s on 16 vCPUs (Intel Xeon).", "Our DFT code, DD-RSH-CAM single point (30 atoms, 18 k-points): 3.4 min on 16 vCPUs (Intel Xeon).", "Our DFT code, DD-RSH-CAM's screened stand-in single point with band energies (30 atoms, 18 k-points, bands at 3 k-points): 5.6 min on 16 vCPUs (AMD EPYC).", "Our DFT code, r²SCAN single point (30 atoms, 24 k-points): 34 s on 4 vCPUs (Intel Xeon).", "Our DFT code, HSE06 single point with band energies (30 atoms, 18 k-points, bands at 3 k-points): 4.2 min on 16 vCPUs (Intel Xeon).", "Our DFT code, r²SCAN single point with band energies (30 atoms, 60 k-points, bands at 4 k-points): 9 s on 16 vCPUs (AMD EPYC).", "Our DFT code, r²SCAN DFPT Γ-point phonons, permittivity and Born charges with their ground state (30 atoms, 24 k-points, further k-points of its own for the field's response): 79 s on 16 vCPUs (AMD EPYC).", "pydefect, finite-size charge corrections, 14 runs: 2 to 3 s each on 4 vCPUs (AMD EPYC), summing to 33 s.", "Its runs, timed or not, include those on the perfect crystal, and the semilocal search for the defect's structures."]}}